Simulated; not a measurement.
{"formula": "Pd2Au8Sn", "space_group": "C2/m", "property": "relaxed structure and formation energy", "method": {"name": "r²SCAN", "program": "dft", "known_error": "On alloys and other crystals with few anions or none in our tests, it missed measured formation enthalpies by 0.05 eV per atom and volumes by 1.5% on average. Its competing phases and elements may have used any of our builds. Put on one zero, their energies agreed within 0.13 meV per atom in nine of ten, but about one magnetic run in fifty ended in another state."}, "notes": ["A learned potential took the relaxation's first steps, and DFT finished it. No distortion of lower symmetry was looked for, except any that an order of spins or orbitals brings, so the crystal may be unstable against one.", "The values with spin–orbit coupling rest on a further run, with no atom moved. All the others leave it out.", "The hull is built from a list of measured and predicted phases of these elements, in the same method. Most of those were relaxed by a learned potential and then loosely by DFT, which in a few left the potential's cell as it was.", "In our tests the cohesive energies of 22 transition metals missed by 0.4 eV per atom on average, and a compound carries its elements' errors in proportion.", "The states at the Fermi level are averaged over about 0.1 eV.", "A label such as Au1 counts that element's sites, in the structure's order.", "The formation energy is relative to fcc Pd (ferromagnetic in r²SCAN, unlike the real metal; the moments lower that metal by about 10 meV per Pd atom), fcc Au and grey Sn.", "Our list of phases has no other structure of this formula, so none was compared.", "r²SCAN puts grey tin, the reference for Sn, about 0.1 eV per atom too far below white tin, the metal (against the real difference in Mehl et al., arXiv:2010.07168). So a metal's formation energy can be about 0.1 eV too high for each Sn atom, as our fit to measured intermetallics also finds, with a wide scatter. That changes its energy above the hull only where elemental Sn is a competing phase."], "structure": {"cell": {"a": 14.72, "b": 4.162, "c": 6.541, "beta": 106.49}, "sites": [["Pd", "4i", 0.2727, 0, 0.3628], ["Au", "4i", 0.0957, 0, 0.4571], ["Au", "4i", 0.1835, 0, 0.9099], ["Au", "4i", 0.3591, 0, 0.8069], ["Au", "4i", 0.4515, 0, 0.2767], ["Sn", "2a", 0, 0, 0]], "relaxed_in": "r²SCAN", "before_relaxation": {"source": "a calculated one from the Alexandria database", "space_group": "C2/m", "cell": {"a": 14.994, "b": 4.182, "c": 6.551, "beta": 105.5}, "sites": [["Pd", "4i", 0.2727, 0, 0.3634], ["Au", "4i", 0.096, 0, 0.4573], ["Au", "4i", 0.1838, 0, 0.9107], ["Au", "4i", 0.3587, 0, 0.8068], ["Au", "4i", 0.4509, 0, 0.2771], ["Sn", "2a", 0, 0, 0]]}}, "values": {"formation_energy_eV_per_atom": -0.056, "energy_above_hull_meV_per_atom": 87, "cohesive_energy_eV_per_atom": 3.59, "band_gap_eV": 0.0, "states_at_fermi_level_per_eV_per_atom": 0.34, "unenhanced_sommerfeld_coefficient_mJ_per_K2_per_mol_of_atoms": 0.81, "density_g_per_cm3": 16.49, "volume_Å3_per_atom": 17.47, "magnetic_order": "none", "formation_energy_with_spin_orbit_eV_per_atom": -0.055, "band_gap_with_spin_orbit_eV": 0.0, "states_at_fermi_level_with_spin_orbit_per_eV_per_atom": 0.36, "dimensions_of_bonding": 3, "is_polar": false, "nearest_neighbours_Å": {"Pd–Au": 2.82, "Au–Au": 2.85, "Au–Sn": 2.92}, "neighbours": {"Pd": "10 Au at 2.82 to 2.93 Å and 2 Pd at 2.95 Å [cuboctahedron]", "Au1": "3 Pd (1 at 2.84 and 2 at 2.86 Å), 8 Au at 2.88 to 3.02 Å and 1 Sn at 2.92 Å [cuboctahedron]", "Au2": "8 Au at 2.85 to 2.97 Å, 3 Pd (1 at 2.88 and 2 at 2.93 Å) and 1 Sn at 2.92 Å [cuboctahedron]", "Au3": "3 Pd (1 at 2.82 and 2 at 2.85 Å), 7 Au at 2.85 to 2.99 Å and 2 Sn at 2.96 Å [cuboctahedron]", "Au4": "1 Pd at 2.84 Å, 9 Au at 2.86 to 2.99 Å and 2 Sn at 2.97 Å [cuboctahedron]", "Sn": "12 Au (4 at 2.92, 4 at 2.96 and 4 at 2.97 Å) [cuboctahedron]"}, "lowest_mixture_of_other_formulas": [{"formula": "Au", "share_of_atoms": 0.727}, {"formula": "Pd2Sn", "space_group": "Pnma", "share_of_atoms": 0.273, "formation_energy_eV_per_atom": -0.528, "structure_is_from": "the Materials Project"}], "energy_above_that_mixture_meV_per_atom": 87}, "notes_on_the_results": {"notes": ["No lower state came from starting with parallel or opposed spins."]}, "run_times": {"relaxation_and_ground_state": ["The learned potential PET-MAD, first guess at the structure, which DFT may not use (11 atoms): 11 s on 4 vCPUs (Intel Xeon).", "r²SCAN single point, 4 runs (11 atoms): from 14 s (60 k-points, spin-polarised) to 26 s (240 k-points, light settings) on 4 vCPUs (Intel Xeon), summing to 73 s.", "r²SCAN single point, 9 runs: from 7 s (11 atoms, 450 k-points) to 76 s (22 atoms, 120 k-points, spin-polarised, light settings) on 16 vCPUs, summing to 2.8 min.", "r²SCAN relaxation, 2 runs (11 atoms): 7 s (200 k-points, 6 steps) and 31 s (450 k-points, 5 steps) on 16 vCPUs.", "r²SCAN single point with band energies (11 atoms, 240 k-points, bands at 366 k-points): 11 s on 16 vCPUs (AMD EPYC).", "r²SCAN single point with density of states (11 atoms, 135 k-points, 1,080-point k-mesh for the density of states): 12 s on 16 vCPUs (Intel Xeon).", "r²SCAN+SOC single point with density of states (11 atoms, 135 k-points, 1,080-point k-mesh for the density of states): 72 s on 16 vCPUs (Intel Xeon).", "Together these used 86 vCPU-minutes."]}}